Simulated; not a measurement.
{"material": "amorphous SiO₂/largely crystalline HfO₂ with an oxide layer of 50% Mo and 50% Yb", "family": "dipole layers between amorphous silica and largely crystalline hafnia", "design": {"dopant": "Yb", "codopant": "Mo", "share": 50}, "added_cations_1e14_per_cm2": {"Mo": 3.63, "Yb": 3.63}, "method": "Learned potentials made this structure. NEP89 quenched the two films, and PET-MAD relaxed them, and then, with every mass set to 25 u, melted the middle of the stack at 5000 K, held it at 3200 K for 4.5 ps, cooled it to 1400 K in 9 ps and then to 100 K, and relaxed it. r²SCAN in VASP at 420 eV (PAW, Γ point, dipole correction) then relaxed it for up to 12 steps, towards 0.12 eV/Å. Atoms tagged 0 stayed where the potentials put them, and those tagged 2 moved as one body. A threshold shift is the vacuum step of a blank, which is the same stack with a layer of HfO₂, less this stack's. The learned potential is poor for open 4f shells, so it melted Lu in place of Yb, and only the DFT relaxation tells the two apart. There Yb is trivalent, with its 4f electrons held in the core, so their levels are left out of the gap. Our DFT code has no PAW file of Eu, Gd or Yb with 4f in the core, so VASP calculated these cells. The undoped ones are our DFT code's.", "check_against_measurements": "This method missed its check: for six elements, differences between mean shifts were 0.32 V off, where 0.25 was allowed and predicting no change gives 0.44. That supports a large change's direction, and not its size. The other quantities are unchecked. No measured shift was compared for Mo. No measured shift was compared for Yb.", "limits": "There is no silicon channel, gate metal or fixed charge, and the layer was put at the interface by hand. The potentials have no explicit long-range electrostatics. PET-MAD's energies favour large dipoles more than r²SCAN's do, so it probably exaggerates differences between layers. The slab's free faces can set its gap. The melt's height is fixed by an assumed volume for each oxide, which the added thickness mostly repeats.", "note": "This is one small glass. Its step scatters from glass to glass by 0.6 to 1.2 V, depending on the layer, so only the mean of many is a prediction. A state's shares are of its weight inside VASP's PAW spheres, and another division would give other shares.", "zero_of_the_shifts": "The blank only adds HfO₂ to HfO₂, which should shift nothing, yet its vacuum step lies 0.26 ± 0.05 V from that of the stack with no layer, for an unknown cause. So the zero of these shifts is unsure by about that much, and those from the blank were mostly more negative than the measured ones. This layer's mean shift is negative from the blank and positive from the stack with no layer, so the calculation doesn't show which way it moves a threshold.", "threshold_shift_of_all_cells_V": {"mean": -0.118, "standard_error": 0.078, "cells": 128, "mean_from_the_stack_with_no_layer": 0.147}, "r2SCAN": {"vacuum_step_hafnia_less_silica_eV": -2.219, "slab_gap_eV": 2.123, "highest_filled_state_shares": {"O": 0.89, "Si": 0.0, "Hf": 0.11, "Mo": 0.0, "Yb": 0.0}, "lowest_empty_state_shares": {"O": 0.26, "Si": 0.0, "Hf": 0.03, "Mo": 0.67, "Yb": 0.04}, "threshold_shift_V": 0.275, "largest_force_left_eV_per_angstrom": 0.221, "dopants": {"Mo": {"effective_coordination_number": 4.16, "oxygen_bond_angstrom": 1.815, "share_of_its_oxygens_on_Si": 0.17, "share_of_its_oxygens_on_Hf": 0.44}, "Yb": {"effective_coordination_number": 5.2, "oxygen_bond_angstrom": 2.205, "share_of_its_oxygens_on_Si": 0.41, "share_of_its_oxygens_on_Hf": 0.5}}, "Si_O_Si_bridges": 41, "oxygens_on_one_Si": 14, "O_O_bonds": 0}, "structure_from_the_learned_potentials": {"cell_angstrom": [10.5, 10.5, 30.0], "elements": "O O O O O Si Si O Si Si Si Si O O O O O O Si O O O Si O Si Si O Si Si O O O O O O Si O O O O Si O O O O Si Si Si O O O Si Si Si O O O O O O O Si O O O Si O O Si Si O O Hf Hf O Hf Hf O Hf O O O O O Hf O O O O Hf O O Hf Hf Hf Hf Hf O Hf O O Hf Hf O O O O O O O O Hf O O Hf O Hf O O O O O Hf O O Hf O O O O O Hf O O O O Hf O Hf O O O Hf O O O O O O Mo O O Yb O Yb O O Mo Mo Yb O O O O Yb Mo O O O O", "tags": "11100010101011010011110001001100010111001110101101010011110111000111000021212112221112111112212111112221211122222222222121111112212221112112122211111111111111111111111111", "positions_angstrom": [[7.191, 0.764, 9.351], [1.034, 7.964, 9.505], [6.054, 1.617, 15.858], [3.056, 2.138, 5.314], [9.836, 2.84, 7.607], [6.588, 8.017, 8.563], [7.255, 1.372, 16.997], [6.633, 6.939, 7.359], [2.636, 8.218, 9.317], [5.746, 5.693, 6.871], [6.334, 1.49, 10.478], [9.728, 3.36, 6.052], [8.947, 9.837, 10.659], [9.028, 3.359, 13.074], [7.892, 8.933, 8.409], [2.806, 1.06, 11.423], [4.562, 0.267, 6.481], [6.863, 2.815, 7.547], [7.783, 6.409, 10.854], [6.886, 8.974, 13.774], [3.91, 9.741, 13.165], [6.625, 7.145, 9.965], [1.737, 2.535, 6.147], [1.404, 1.349, 7.224], [3.181, 6.99, 6.727], [0.26, 6.561, 9.824], [0.522, 5.616, 8.556], [4.098, 9.515, 7.348], [9.884, 1.993, 13.447], [2.969, 2.525, 14.789], [2.936, 9.624, 8.499], [5.341, 8.984, 8.237], [10.031, 4.957, 6.177], [1.996, 3.496, 10.951], [1.696, 6.51, 6.326], [1.489, 1.963, 11.062], [3.3, 8.152, 10.807], [0.839, 5.881, 11.157], [3.284, 7.019, 8.361], [5.412, 4.876, 8.233], [4.11, 0.52, 12.203], [0.701, 1.606, 9.691], [7.299, 2.194, 11.562], [1.871, 3.975, 6.916], [3.373, 5.636, 11.655], [6.883, 3.196, 5.952], [1.928, 4.864, 11.809], [7.606, 3.583, 12.325], [3.531, 8.483, 6.225], [1.584, 4.646, 13.34], [0.426, 2.668, 5.192], [6.519, 7.447, 13.362], [5.512, 3.273, 8.347], [0.095, 1.511, 8.179], [9.175, 6.728, 10.11], [4.951, 8.182, 16.007], [7.601, 4.839, 11.254], [7.786, 7.17, 12.331], [6.562, 4.777, 5.822], [0.487, 1.763, 12.293], [3.607, 0.149, 16.005], [8.442, 10.228, 9.195], [9.449, 0.382, 8.081], [4.343, 6.039, 6.147], [8.344, 2.953, 5.344], [3.6, 7.185, 12.078], [5.482, 2.724, 9.847], [6.464, 3.802, 13.469], [0.892, 5.282, 7.017], [4.426, 1.811, 6.105], [4.299, 2.592, 7.528], [5.72, 2.302, 5.257], [7.383, 1.914, 24.378], [0.187, 9.227, 20.529], [2.13, 0.771, 24.798], [10.493, 2.618, 20.68], [3.882, 1.921, 24.378], [3.348, 6.117, 17.045], [5.13, 3.007, 14.615], [2.127, 6.024, 24.806], [0.379, 3.174, 22.799], [9.13, 8.464, 24.747], [3.962, 0.77, 19.655], [2.516, 9.551, 18.501], [2.037, 1.014, 18.894], [5.634, 0.77, 24.801], [4.007, 4.208, 19.298], [6.822, 1.108, 18.516], [0.983, 4.319, 16.324], [7.207, 0.766, 20.468], [8.747, 9.755, 21.116], [0.377, 5.699, 22.991], [3.878, 7.174, 24.375], [0.405, 5.99, 20.472], [9.13, 9.832, 23.269], [4.19, 5.788, 20.561], [7.404, 7.942, 20.801], [5.835, 9.536, 20.98], [10.263, 2.79, 16.755], [9.7, 4.47, 20.986], [9.128, 6.022, 24.808], [0.379, 1.917, 24.379], [5.631, 9.835, 23.273], [1.664, 7.71, 15.91], [5.63, 6.026, 24.805], [2.199, 5.199, 21.155], [0.794, 1.004, 17.028], [0.432, 3.078, 18.695], [7.382, 0.449, 22.98], [5.629, 3.212, 24.753], [9.131, 3.209, 24.761], [2.129, 9.838, 23.269], [2.126, 8.465, 24.741], [0.379, 8.425, 22.788], [7.38, 7.171, 24.378], [0.379, 0.452, 22.983], [9.129, 4.581, 23.286], [7.389, 3.172, 22.799], [5.626, 8.467, 24.747], [2.137, 9.84, 21.207], [3.88, 8.426, 22.789], [3.792, 7.472, 19.339], [4.203, 2.67, 20.745], [1.002, 5.902, 18.546], [0.286, 0.594, 19.81], [3.833, 9.331, 20.259], [5.902, 6.786, 20.801], [7.384, 8.421, 22.791], [3.879, 5.698, 22.992], [0.842, 9.202, 12.433], [3.883, 0.452, 22.985], [5.63, 4.586, 23.283], [2.132, 3.212, 24.753], [5.782, 1.701, 21.293], [4.342, 4.832, 15.182], [8.702, 1.944, 20.703], [0.378, 7.173, 24.375], [2.147, 2.366, 20.498], [2.093, 7.6, 17.975], [9.128, 0.766, 24.799], [9.33, 7.29, 20.627], [7.382, 5.698, 22.992], [2.127, 4.585, 23.282], [3.882, 3.174, 22.796], [5.325, 0.394, 11.127], [4.835, 1.499, 13.365], [7.966, 10.402, 16.542], [2.846, 2.232, 17.385], [10.179, 8.872, 18.29], [8.578, 8.895, 17.492], [6.137, 5.993, 17.402], [5.365, 4.341, 21.277], [5.315, 10.067, 14.73], [2.579, 7.35, 13.42], [8.965, 9.368, 12.65], [1.434, 10.35, 14.733], [7.416, 8.663, 18.819], [5.136, 6.408, 16.127], [1.246, 8.673, 14.044], [2.273, 4.241, 18.089], [8.302, 2.584, 16.842], [5.135, 7.307, 12.556], [8.488, 7.561, 16.49], [10.1, 8.163, 14.31], [2.123, 5.59, 15.072], [2.277, 1.235, 15.77], [6.392, 6.469, 14.662], [1.365, 7.748, 20.042], [0.171, 2.234, 14.864], [8.954, 0.696, 13.558]]}, "structure_after_r2SCAN": {"cell_angstrom": [10.5, 10.5, 30.0], "elements": "O O O O O Si Si O Si Si Si Si O O O O O O Si O O O Si O Si Si O Si Si O O O O O O Si O O O O Si O O O O Si Si Si O O O Si Si Si O O O O O O O Si O O O Si O O Si Si O O Hf Hf O Hf Hf O Hf O O O O O Hf O O O O Hf O O Hf Hf Hf Hf Hf O Hf O O Hf Hf O O O O O O O O Hf O O Hf O Hf O O O O O Hf O O Hf O O O O O Hf O O O O Hf O Hf O O O Hf O O O O O O Mo O O Yb O Yb O O Mo Mo Yb O O O O Yb Mo O O O O", "tags": "11100010101011010011110001001100010111001110101101010011110111000111000021212112221112111112212111112221211122222222222121111112212221112112122211111111111111111111111111", "positions_angstrom": [[7.203, 0.781, 9.398], [1.019, 8.016, 9.427], [5.962, 2.13, 15.803], [3.056, 2.138, 5.314], [9.836, 2.84, 7.607], [6.588, 8.017, 8.563], [7.258, 1.912, 16.802], [6.633, 6.939, 7.359], [2.623, 8.236, 9.284], [5.746, 5.693, 6.871], [6.361, 1.547, 10.514], [9.728, 3.36, 6.052], [8.976, 9.876, 10.653], [9.014, 3.558, 13.054], [7.892, 8.933, 8.409], [2.837, 1.24, 11.39], [4.562, 0.267, 6.481], [6.863, 2.815, 7.547], [7.807, 6.542, 10.862], [6.876, 9.28, 13.68], [3.846, 10.008, 13.266], [6.61, 7.205, 9.982], [1.737, 2.535, 6.147], [1.404, 1.349, 7.224], [3.181, 6.99, 6.727], [0.256, 6.622, 9.774], [0.522, 5.616, 8.556], [4.098, 9.515, 7.348], [9.945, 2.25, 13.407], [2.95, 2.97, 14.625], [2.936, 9.624, 8.499], [5.341, 8.984, 8.237], [10.031, 4.957, 6.177], [2.056, 3.66, 10.874], [1.696, 6.51, 6.326], [1.526, 2.132, 11.002], [3.307, 8.259, 10.754], [0.889, 6.019, 11.114], [3.284, 7.019, 8.361], [5.412, 4.876, 8.233], [4.107, 0.734, 12.233], [0.715, 1.689, 9.675], [7.316, 2.319, 11.569], [1.871, 3.975, 6.916], [3.453, 5.766, 11.627], [6.883, 3.196, 5.952], [1.988, 5.014, 11.756], [7.599, 3.743, 12.29], [3.531, 8.483, 6.225], [1.652, 4.875, 13.298], [0.426, 2.668, 5.192], [6.538, 7.734, 13.308], [5.512, 3.273, 8.347], [0.095, 1.511, 8.179], [9.186, 6.818, 10.084], [5.03, 8.608, 15.97], [7.627, 4.974, 11.213], [7.81, 7.364, 12.313], [6.562, 4.777, 5.822], [0.509, 2.032, 12.228], [3.585, 0.669, 15.904], [8.439, 10.234, 9.19], [9.449, 0.382, 8.081], [4.343, 6.039, 6.147], [8.344, 2.953, 5.344], [3.654, 7.325, 12.015], [5.485, 2.743, 9.852], [6.436, 4.063, 13.376], [0.892, 5.282, 7.017], [4.426, 1.811, 6.105], [4.299, 2.592, 7.528], [5.72, 2.302, 5.257], [7.411, 2.72, 24.137], [0.191, 9.94, 20.303], [2.158, 1.576, 24.556], [10.512, 3.34, 20.483], [3.911, 2.727, 24.136], [3.354, 6.6, 16.916], [5.036, 3.388, 14.501], [2.155, 6.83, 24.564], [0.408, 3.98, 22.558], [9.158, 9.27, 24.506], [3.998, 1.447, 19.52], [2.552, 10.186, 18.347], [2.094, 1.628, 18.738], [5.663, 1.576, 24.56], [4.043, 4.918, 19.094], [6.988, 1.714, 18.369], [0.962, 4.884, 16.196], [7.271, 1.505, 20.341], [8.754, 10.474, 20.872], [0.406, 6.505, 22.75], [3.906, 7.98, 24.134], [0.409, 6.737, 20.28], [9.159, 10.638, 23.027], [4.209, 6.509, 20.345], [7.4, 8.651, 20.611], [5.893, 10.307, 20.777], [10.272, 3.357, 16.595], [9.725, 5.217, 20.784], [9.156, 6.828, 24.567], [0.408, 2.723, 24.137], [5.66, 10.641, 23.031], [1.839, 8.321, 15.782], [5.658, 6.832, 24.563], [2.23, 5.932, 20.933], [0.787, 1.566, 16.944], [0.259, 3.781, 18.512], [7.411, 1.255, 22.739], [5.658, 4.018, 24.511], [9.159, 4.015, 24.519], [2.158, 10.644, 23.028], [2.155, 9.271, 24.5], [0.407, 9.231, 22.547], [7.409, 7.977, 24.136], [0.407, 1.258, 22.741], [9.158, 5.387, 23.044], [7.418, 3.978, 22.558], [5.654, 9.272, 24.506], [2.162, 10.602, 20.972], [3.909, 9.232, 22.548], [3.849, 8.157, 19.125], [4.244, 3.421, 20.531], [1.048, 6.59, 18.378], [0.32, 1.322, 19.658], [3.874, 10.018, 20.093], [5.828, 7.6, 20.756], [7.413, 9.227, 22.55], [3.907, 6.504, 22.751], [1.024, 9.608, 12.275], [3.912, 1.258, 22.744], [5.658, 5.392, 23.042], [2.16, 4.017, 24.511], [5.83, 2.492, 21.063], [4.354, 5.25, 15.087], [8.761, 2.658, 20.674], [0.406, 7.979, 24.133], [2.182, 3.191, 20.146], [2.201, 8.21, 17.81], [9.157, 1.571, 24.557], [9.339, 8.018, 20.451], [7.41, 6.504, 22.75], [2.155, 5.39, 23.04], [3.91, 3.98, 22.554], [5.355, 0.48, 11.216], [4.818, 1.774, 13.333], [7.776, 10.88, 16.312], [2.788, 2.848, 17.227], [10.066, 9.615, 18.154], [8.507, 9.442, 17.301], [6.128, 6.375, 17.384], [5.404, 5.103, 21.052], [5.351, 10.451, 14.764], [2.621, 7.594, 13.306], [9.001, 9.59, 12.663], [1.44, 10.806, 14.589], [7.323, 9.123, 18.588], [5.155, 6.814, 16.083], [1.439, 9.093, 13.878], [2.208, 4.802, 18.037], [8.329, 3.066, 16.507], [5.166, 7.548, 12.499], [8.576, 8.091, 16.305], [10.311, 8.45, 14.12], [2.174, 6.011, 14.924], [2.208, 1.704, 15.614], [6.436, 6.815, 14.648], [1.396, 8.462, 19.862], [0.279, 2.632, 14.767], [9.092, 0.906, 13.591]]}, "run_times": ["melt and quench of 2 cells with the learned potential PET-MAD, 64 runs (170 atoms): 2,215 to 4,688 s each on 4 vCPUs (AMD EPYC, Intel Xeon).", "r²SCAN relaxation in VASP, 128 runs (170 atoms): 1,305 to 7,396 s each on 16 vCPUs (AMD EPYC, Intel Xeon).", "HSE06 single point in VASP, 4 runs (170 atoms): 1,923 to 3,424 s each on 16 vCPUs (AMD EPYC, Intel Xeon)."]}